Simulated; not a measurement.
{"formula": "SrZn2O3", "space_group": "Immm", "property": "band gap", "method": {"name": "HSE06, without phonons or spin–orbit coupling, but for the values that name the coupling", "program": "dft", "known_error": "In our tests on 31 oxides and halides of Zn, Cd, Ga, In, Ge, Sn or Sb, HSE06's gap was nearly always narrower than the measured one, by 0.55 eV on average."}, "notes": ["Coordinates of k are in the reciprocal axes of the conventional cell."], "values": {"band_gap_eV": 2.99, "gap_type": "indirect", "valence_top_at": "zone-boundary point k = (0.5, 0.5, 0)", "conduction_bottom_at": "Γ", "least_direct_gap_eV": 3.65, "least_direct_gap_at": "Γ", "band_gap_with_spin_orbit_eV": 2.99}, "structure": {"cell": {"a": 3.322, "b": 4.261, "c": 10.433}, "sites": [["Sr", "2a", 0, 0, 0], ["Zn", "4i", 0, 0, 0.3119], ["O", "2c", 0.5, 0.5, 0], ["O", "4j", 0.5, 0, 0.1986]], "relaxed_in": "r²SCAN", "starting_structure": "a calculated one from the Open Quantum Materials Database"}, "ground_state": {"method": "r²SCAN", "program": "dft", "energy_above_hull_meV_per_atom": 33, "band_gap_eV": 1.87, "magnetic_order": "none"}, "notes_on_the_results": {"notes": ["Spin–orbit coupling doesn't change the gap in r²SCAN on this structure, and so is taken not to change HSE06's.", "The remaining notes are on the crystal's structure and ground state.", "The crystal's relaxation began in space group Pmmn with 12 atoms in the primitive cell, and ended within 0.03 Å of the higher symmetry of space group Immm."]}, "run_times": {"this_property": ["HSE06 single point with band energies (6 atoms, 144 k-points, bands at 2 k-points): 8 s on 16 vCPUs (AMD EPYC).", "r²SCAN+SOC single point with band energies (6 atoms, 144 k-points, with a search for the band edges over many further k-points): 7 s on 16 vCPUs (AMD EPYC).", "Together these used 4.0 vCPU-minutes.", "Of these, the runs added for a study of the band edges with spin–orbit coupling (methods run: r²SCAN+SOC) used 1.9 vCPU-minutes.", "A calculation may also rest on runs that weren't added for it."]}}